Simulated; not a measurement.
{"formula": "HfTeSe", "space_group": "C2/m", "property": "Bader charges", "method": {"name": "r²SCAN+rVV10, with Bader's analysis of the density", "program": "our DFT code", "known_error": "In our tests on over 100 crystals, our DFT code's and VASP's mean charges of an element differed by 0.01 e in the median, and by about 0.3 e at most, in perchlorates, where our DFT code's match a calculation with all the electrons."}, "notes": ["A Bader charge is not an oxidation state: in a salt it's usually smaller, and in an alloy it also counts how the atoms share the space.", "Our own script averages the atoms' charges, and gives any maximum of the density on a bond between two like atoms of a non-metal or metalloid to those atoms.", "The values leave out spin–orbit coupling."], "caution": "The crystal's structure or ground state is in some doubt; see the notes after the results.", "structure": {"cell": {"a": 14.508, "b": 3.871, "c": 6.683, "beta": 115.22}, "sites": [["Hf", "4i", 0.2502, 0, 0.2592], ["Te", "4i", 0.1137, 0, 0.7936], ["Se", "4i", 0.3649, 0, 0.6938]], "relaxed_in": "r²SCAN+rVV10", "starting_structure": "a calculated one from the Alexandria database"}, "values": {"mean_charges_e": {"Hf": 1.95, "Te": -0.9, "Se": -1.06}, "mean_basin_volumes_Å3": {"Hf": 13.9, "Te": 39.2, "Se": 31.8}}, "ground_state": {"method": "r²SCAN+rVV10", "program": "our DFT code", "energy_above_hull_meV_per_atom": 4, "magnetic_order": "none"}, "notes_on_the_results": {"notes": ["The remaining notes are on the crystal's structure and ground state.", "In r²SCAN+rVV10, a gap as narrow as this crystal's is often half the real one, or less."]}, "run_times": {"this_property": ["Our DFT code, r²SCAN+rVV10 single point with Bader charges (6 atoms, 512 k-points): 13 s on 16 vCPUs (AMD EPYC)."]}}